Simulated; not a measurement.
{"formula": "LaMg2InGe", "space_group": "I4mm", "property": "plasma frequency and Fermi velocity", "method": {"name": "r²SCAN", "program": "The DFT code and BoltzTraP2 26.3.1", "known_error": "In our tests on 28 metals, its plasma frequencies missed the measured ones by 13% in the median and were mostly too high, most of all in the magnets Fe and FeSn, at 1.7 and 2.6 times the measured."}, "notes": ["BoltzTraP2 interpolated the bands from 387 irreducible k-points. The sums over the Fermi surface are at 300 K, without spin–orbit coupling. The plasma frequency is Drude's, unscreened. All electrons are taken to have one mean free path λ, which isn't calculated. Correlations that make electrons heavier are left out.", "These are the figures of the magnetic order that is given, and can change much with that order."], "caution": "The crystal's structure or ground state is in some doubt; see the notes after the results.", "structure": {"cell": {"a": 4.48, "c": 12.177}, "sites": [["La", "2a", 0, 0, 0], ["Mg", "4b", 0, 0.5, 0.2355], ["In", "2a", 0, 0, 0.3821], ["Ge", "2a", 0, 0, 0.6012]], "relaxed_in": "r²SCAN", "starting_structure": "a calculated one from the Open Quantum Materials Database"}, "values": {"plasma_frequency_eV": 3.57, "rms_fermi_velocity_1e5_m_per_s": 5.47, "resistivity_times_mean_free_path_1e-16_ohm_m2": 22.7, "lowest_plasma_frequency_eV": 3.32, "highest_plasma_frequency_eV": 4.03, "resistivity_times_mean_free_path_along_best_axis_1e-16_ohm_m2": 17.8, "resistivity_times_mean_free_path_along_worst_axis_1e-16_ohm_m2": 26.2, "spin_polarisation_of_current_percent": 19}, "ground_state": {"method": "r²SCAN", "program": "dft", "energy_above_hull_meV_per_atom": 39, "magnetic_order": "ferromagnetic"}, "notes_on_the_results": {"notes": ["The plasma frequency is 3.32 eV in the ab plane and 4.03 along c, with a root mean square of 3.57.", "The resistivity times λ is 26.2 × 10⁻¹⁶ Ω m² in the ab plane and 17.8 along c, with a harmonic mean of 22.7.", "The mean plasma frequency is 2.75 eV for the majority spin and 2.28 eV for the minority spin, which add in squares. In these sums the two spins have 0.21 and 0.19 states per eV and atom, with root-mean-square velocities of 5.86 and 5.01 × 10⁵ m/s. With one relaxation time, the current's spin polarisation is 19%, in favour of the majority spin.", "The remaining notes are on the crystal's structure and ground state.", "DFT often gives a metal weak moments that the real one lacks, so this one's may not be real."]}, "run_times": {"this_property": ["r²SCAN single point with band energies (5 atoms, 800 k-points, bands at 65 k-points, spin-polarised): 68 s on 4 vCPUs (Intel Xeon).", "r²SCAN single point with band energies, 4 runs (5 atoms, 800 k-points, spin-polarised): from 17 s (bands at 161 k-points) to 23 s (bands at 387 k-points) on 16 vCPUs (AMD EPYC), summing to 85 s.", "BoltzTraP2, band interpolation and Boltzmann transport, 3 runs (5 atoms, 9 bands): from 11 s (65 irreducible k-points) to 15 s (387 irreducible k-points) on 4 vCPUs (AMD EPYC), summing to 37 s.", "Together these used 30 vCPU-minutes."]}}